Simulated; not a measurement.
{"formula": "ScCo6Ge4Si2", "space_group": "P6/mmm", "property": "Bader charges", "method": {"name": "r²SCAN, with Bader's analysis of the density", "program": "our DFT code", "known_error": "In our tests on over 100 crystals, our DFT code's and VASP's mean charges of an element differed by 0.01 e in the median, and by about 0.3 e at most, in perchlorates, where our DFT code's match a calculation with all the electrons."}, "notes": ["Sites are numbered by element in the order of the structure's list, and are given only where an element's atoms differ by 0.05 e or more.", "A Bader charge is not an oxidation state: in a salt it's usually smaller, and in an alloy it also counts how the atoms share the space.", "Our own script averages the atoms' charges, and gives any maximum of the density on a bond between two like atoms of a non-metal or metalloid to those atoms.", "Electrons between the atoms, as in an electride, count as an atom's unless the density has a maximum there.", "The remaining notes are on the crystal's structure and ground state.", "r²SCAN puts the magnetic metals Cr, Fe and Co too low in energy beside many of their compounds, so one that has been made can seem unstable, most of all where that element is among its competing phases."], "values": {"mean_charges_e": {"Sc": 1.55, "Co": -0.29, "Ge": -0.2, "Si": 0.5}, "charges_of_unlike_sites_e": {"Ge1": -0.34, "Ge2": -0.06}, "mean_basin_volumes_Å3": {"Sc": 10.2, "Co": 11.4, "Ge": 15.0, "Si": 11.5}}, "structure": {"cell": {"a": 4.956, "c": 7.597}, "sites": [["Sc", "1a", 0, 0, 0], ["Co", "6i", 0.5, 0, 0.2574], ["Ge", "2c", "1/3", "2/3", 0], ["Ge", "2e", 0, 0, 0.3427], ["Si", "2d", "1/3", "2/3", 0.5]], "relaxed_in": "r²SCAN", "starting_structure": "a calculated one, made by putting other elements into a structure from the Materials Project or the Crystallography Open Database and relaxing it with the learned potential PET-OMat"}, "ground_state": {"method": "r²SCAN", "program": "our DFT code", "energy_above_hull_meV_per_atom": 58, "magnetic_order": "none"}, "run_times": {"this_property": ["Our DFT code, r²SCAN single point with Bader charges (13 atoms, 700 k-points): 45 s on 4 vCPUs (AMD EPYC)."]}}